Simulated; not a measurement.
{"formula": "Ba5TaN4F2", "space_group": "Amm2", "property": "orbital make-up of the electronic states", "method": {"name": "r²SCAN, with Löwdin's projections of the states", "program": "our DFT code", "known_error": "In our tests on 61 crystals, our DFT code and VASP agreed within 0.05 eV on a centre and 1 point on a share nine times in ten, but another choice of orbitals often changes a share by 10 to 60% of itself, and typically moves a centre by 0.1 eV, or by 0.3 for an early metal's d and 0.7 for a metal's p."}, "notes": ["Our DFT code projects the states on free atoms' orbitals, made orthogonal by Löwdin's method, and our own script averages over energy, so counts and shares are approximate.", "A shell's centre is the mean energy of the middle 80% of its filled states, over all its element's atoms, and its marks are the means around their 10% and 90% points. Its count includes its share of the bonds, so a formally empty shell has one too.", "What a shell has below the lowest energy that is counted, as in the 2s bands of N, O and F, is left out, so its count can be short.", "Energies are from the valence-band top, and states are counted down to −12 eV, or −17 for Ba 5p. A shell may have gaps between its marks, so its centre is a mean and needn't be a level. Weight in a distant band can pull a mark far out, and the centre too.", "The shares of the highest filled and the lowest empty state are means over any states that are degenerate with them. Those within 0.3 eV can differ, since a flatter band nearby can outweigh that state.", "The rest of the states lies in shells that aren't named, such as most elements' outer s, or in no orbital, as between the atoms. Most metals' empty p shells aren't projected on, so their neighbours' counts and shares take in part of that weight.", "The empty d shell of Ba is projected on for the shares, and not for the counts.", "The d shell of Ba is wide enough to take in part of the neighbours' states, so its weight in the filled states can be too high.", "These states are calculated without spin–orbit coupling, which would split Ba 5p and Ta 5d.", "The remaining notes are on the crystal's structure and ground state.", "r²SCAN can choose the wrong magnetic order, or give one to a crystal that really has none."], "structure": {"cell": {"a": 7.868, "b": 10.44, "c": 6.377}, "sites": [["Ba", "2a", 0, 0, 0], ["Ba", "8f", 0.2746, 0.1765, 0.4835], ["Ta", "2b", 0.5, 0, 0.9932], ["N", "4c", 0.2984, 0, 0.1743], ["N", "4e", 0.5, 0.1542, 0.8146], ["F", "4d", 0, 0.2359, 0.7625]], "relaxed_in": "r²SCAN", "starting_structure": "a calculated one from the Alexandria database"}, "values": {"filled_shells": {"Ba 5p": {"electrons_per_atom": 5.9, "centre_eV": -14.15, "lower_mark_eV": -15.4, "upper_mark_eV": -12.9}, "Ta 5d": {"electrons_per_atom": 2.9, "centre_eV": -3.76, "lower_mark_eV": -4.0, "upper_mark_eV": -3.5}, "N 2p": {"electrons_per_atom": 4.5, "centre_eV": -2.95, "lower_mark_eV": -3.9, "upper_mark_eV": -1.8}, "F 2p": {"electrons_per_atom": 5.7, "centre_eV": -7.13, "lower_mark_eV": -7.3, "upper_mark_eV": -6.9}}, "shares_within_0.3_eV_of_the_valence_band_top_percent": {"Ba 5d": 54, "N 2p": 10, "Ta 5d": 2, "F 2p": 1, "the rest": 34}, "shares_within_0.3_eV_of_the_conduction_band_bottom_percent": {"Ba 5d": 71, "N 2p": 7, "Ta 5d": 3, "F 2p": 1, "the rest": 18}, "shares_of_the_highest_filled_state_percent": {"Ba 5d": 52, "N 2p": 14, "F 2p": 3, "the rest": 31}, "shares_of_the_lowest_empty_state_percent": {"Ba 5d": 71, "N 2p": 7, "Ta 5d": 3, "F 2p": 1, "the rest": 19}}, "ground_state": {"method": "r²SCAN", "program": "our DFT code", "energy_above_hull_meV_per_atom": 57, "magnetic_order": "antiferromagnetic"}, "notes_on_the_results": {"notes": ["The highest energy at which Ba 5p holds most of the states is −12.30 eV, and the next band begins 4.65 eV above that.", "The remaining notes are on the crystal's structure and ground state.", "Each spin is spread over several atoms or lies between them. The spin density's absolute value adds up to 0.88 μB per formula unit, and the moments within atomic spheres, without their signs, to 0.13. The state that counts as parallel spins has a net moment of 1.00 μB per formula unit."]}, "run_times": {"this_property": ["Our DFT code, r²SCAN single point with density of states, 2 runs (24 atoms, 96 k-points, 490-point k-mesh for the density of states, spin-polarised): 7.5 to 10 min each on 16 vCPUs (Intel Xeon).", "Of these, the runs added for the analysis of the shells (methods run: r²SCAN) used 2.0 vCPU-hours.", "Of these, the runs added for the analysis of the band edges (methods run: r²SCAN) used 2.7 vCPU-hours.", "A calculation may also rest on runs that weren't added for it."]}}